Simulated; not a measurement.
{"formula": "BiMnBr5", "space_group": "C2/c", "property": "band gap", "method": {"name": "HSE06, without phonons or spin–orbit coupling, but for the values that name the coupling", "program": "dft", "known_error": "In our tests on 44 magnetic insulators of 3d metals, HSE06 missed the measured gap, mostly an edge of absorption, by 0.7 eV on average, and was usually too wide."}, "notes": ["Excitations within a partly filled d shell can absorb light far below this gap.", "That is with the moments along c, and is only an estimate, since a magnet's band edges may be other states in the two methods.", "Coordinates of k are in the reciprocal axes of the conventional cell.", "The remaining notes are on the crystal's structure and ground state.", "r²SCAN+U+rVV10 can choose the wrong magnetic order, or give one to a crystal that really has none."], "structure": {"cell": {"a": 10.674, "b": 9.653, "c": 10.85, "beta": 118.59}, "sites": [["Bi", "4c", 0.25, 0.25, 0], ["Mn", "4e", 0, 0.1473, 0.25], ["Br", "4e", 0, 0.6707, 0.25], ["Br", "8f", 0.1109, 0.3246, 0.1588], ["Br", "8f", 0.1744, 0.0376, 0.478]], "relaxed_in": "r²SCAN+U+rVV10 (U = 1.7 eV on Mn)", "starting_structure": "a calculated one from the Alexandria database"}, "values": {"band_gap_eV": 2.63, "gap_type": "direct", "valence_top_at": "Γ", "conduction_bottom_at": "Γ", "least_direct_gap_eV": 2.63, "band_gap_with_spin_orbit_eV": 1.98, "sizes_of_the_largest_moments_within_atomic_spheres_μB": {"Mn": 4.43}}, "ground_state": {"method": "r²SCAN+U+rVV10", "program": "dft", "energy_above_hull_meV_per_atom": 99, "band_gap_eV": 2.27, "band_gap_with_spin_orbit_eV": 1.62, "magnetic_order": "antiferromagnetic"}, "notes_on_the_results": {"notes": ["The conduction bands are as low at the zone-boundary point k = (0.5, 0.5, −0.5), to within 0.01 eV.", "The gap with spin–orbit coupling is HSE06's, less the 0.65 eV that the coupling takes from the gap in r²SCAN+U+rVV10 on this structure."]}, "run_times": {"this_property": ["HSE06 single point with band energies (14 atoms, 18 k-points, bands at 5 k-points, spin-polarised): 92 s on 16 vCPUs (Intel Xeon).", "PBEsol+U single point (14 atoms, 9 k-points, spin-polarised): 8 s on 4 vCPUs (Intel Xeon).", "HSE06 single point (14 atoms, 18 k-points, spin-polarised): 43 s on 16 vCPUs (Intel Xeon).", "Together these used 37 vCPU-minutes."]}}